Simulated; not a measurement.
{"formula": "Sr4Ce3PaN8", "space_group": "R-3m", "property": "Bader charges", "method": {"name": "r²SCAN, with Bader's analysis of the density", "program": "our DFT code", "known_error": "In our tests on over 100 crystals, our DFT code's and VASP's mean charges of an element differed by 0.01 e in the median, and by about 0.3 e at most, in perchlorates, where our DFT code's match a calculation with all the electrons."}, "notes": ["A Bader charge is not an oxidation state: in a salt it's usually smaller, and in an alloy it also counts how the atoms share the space.", "Our own script averages the atoms' charges, and gives any maximum of the density on a bond between two like atoms of a non-metal or metalloid to those atoms.", "Electrons between the atoms, as in an electride, count as an atom's unless the density has a maximum there.", "The values leave out spin–orbit coupling.", "The remaining notes are on the crystal's structure and ground state.", "Few compounds of Pa have been made, so a missing competing phase is likelier than usual.", "r²SCAN leaves the 4f electron of trivalent Ce at the Fermi level, which can make an insulator a metal. A partly filled 4f shell has several states in r²SCAN, and a calculation can end in one that is up to 0.1 eV per atom above the lowest.", "r²SCAN can give a metal moments that are too large, or that the real one lacks, and can choose the wrong order."], "caution": "The crystal's structure or ground state is in some doubt; see the notes after the results.", "structure": {"cell": {"a": 7.281, "c": 17.975}, "sites": [["Sr", "3a", 0, 0, 0], ["Sr", "9e", 0.5, 0, 0], ["Ce", "9d", 0.5, 0, 0.5], ["Pa", "3b", 0, 0, 0.5], ["N", "6c", 0, 0, 0.2355], ["N", "18h", 0.1592, 0.8408, 0.5687]], "relaxed_in": "r²SCAN", "starting_structure": "a calculated one from the Alexandria database"}, "values": {"mean_charges_e": {"Sr": 1.43, "Ce": 1.95, "Pa": 2.47, "N": -1.75}, "mean_basin_volumes_Å3": {"Sr": 17.7, "Ce": 17.5, "Pa": 17.2, "N": 16.8}}, "ground_state": {"method": "r²SCAN", "program": "our DFT code", "energy_above_hull_meV_per_atom": 2, "magnetic_order": "ferromagnetic", "kind_of_order_is_decided_in_this_method": false}, "notes_on_the_results": {"notes": ["The remaining notes are on the crystal's structure and ground state.", "The magnetic order is undecided, since the lowest states are too close to rank with confidence.", "The ground state's Fermi level lies about 0.1 eV above a gap of about 1.3 eV, with 1 electron between them for every 16 atoms. DFT can miss strong correlation in the 5f bands of protactinium, so the real states at the Fermi level may be quite different."]}, "run_times": {"this_property": ["Our DFT code, r²SCAN single point with Bader charges (16 atoms, 1,024 k-points, spin-polarised): 1.7 min on 16 vCPUs (AMD EPYC)."]}}